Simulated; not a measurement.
{"series": "The Σ39 (111) twist boundary in fcc crystals", "what_changes": "the crystal", "about": "These values are gathered from the members' own records, and the series may have further members that aren't given here. A pair of members is compared in the methods that have both. The methods disagree on it if two put it in opposite orders, each by more than any stated margin, and it's otherwise too close to tell if one is within that margin. Signs are counted likewise. A percentage is null where the mean size is within the margin. Agreement between methods doesn't show that they're right.", "quantities": [{"quantity": "the boundary's energy, in J/m²", "methods_and_checks": ["DFT at 0 K in the DFT code, on the lowest form that a search with potentials found, but for any that was set aside. r²SCAN relaxed it, and PBEsol and RPBE are single points, scaled to their own bulk volumes. The parted faces keep the boundary's repeat, with no larger reconstruction, and may keep part of the boundary. This sort missed its lab check, of clean boundaries in metals. The median of three of our higher-energy boundaries stood for a polycrystal. The energies were measured hot, and ours are at 0 K. Works of separation are unchecked."], "members": [{"member": "Al", "r²SCAN": 0.318, "PBEsol": 0.246, "RPBE": 0.22}, {"member": "Cu", "r²SCAN": 0.41, "PBEsol": 0.424, "RPBE": 0.336}, {"member": "Ir", "r²SCAN": 0.922, "PBEsol": 0.961, "RPBE": 0.828}, {"member": "Rh", "r²SCAN": 0.673, "PBEsol": 0.728, "RPBE": 0.6}], "agreement": {"margin": 0.02, "all methods": {"on_each_member's_sign": {"agree": 4, "disagree": 0}, "on_each_pair's_order": {"agree": 6, "disagree": 0}}, "PBEsol against r²SCAN": {"on_each_member's_sign": {"agree": 4, "disagree": 0}, "on_each_pair's_order": {"agree": 6, "disagree": 0}, "mean_difference": 0.009, "mean_absolute_difference_as_percent_of_the_mean_size": 7.7, "mean_absolute_difference_in_changes_between_members_as_percent_of_their_mean_size": 19.6}, "RPBE against r²SCAN": {"on_each_member's_sign": {"agree": 4, "disagree": 0}, "on_each_pair's_order": {"agree": 6, "disagree": 0}, "mean_difference": -0.0848, "mean_absolute_difference_as_percent_of_the_mean_size": 14.6, "mean_absolute_difference_in_changes_between_members_as_percent_of_their_mean_size": 4.6}}}, {"quantity": "the work of separation, in J/m²", "methods_and_checks": ["DFT at 0 K in the DFT code, on the lowest form that a search with potentials found, but for any that was set aside. r²SCAN relaxed it, and PBEsol and RPBE are single points, scaled to their own bulk volumes. The parted faces keep the boundary's repeat, with no larger reconstruction, and may keep part of the boundary. This sort missed its lab check, of clean boundaries in metals. The median of three of our higher-energy boundaries stood for a polycrystal. The energies were measured hot, and ours are at 0 K. Works of separation are unchecked."], "members": [{"member": "Al", "r²SCAN": 1.52, "PBEsol": 1.68, "RPBE": 1.26}, {"member": "Cu", "r²SCAN": 2.74, "PBEsol": 2.87, "RPBE": 1.91}, {"member": "Ir", "r²SCAN": 4.16, "PBEsol": 4.43, "RPBE": 3.37}, {"member": "Rh", "r²SCAN": 3.86, "PBEsol": 4.18, "RPBE": 3.06}], "agreement": {"margin": 0.04, "all methods": {"on_each_member's_sign": {"agree": 4, "disagree": 0}, "on_each_pair's_order": {"agree": 6, "disagree": 0}}, "PBEsol against r²SCAN": {"on_each_member's_sign": {"agree": 4, "disagree": 0}, "on_each_pair's_order": {"agree": 6, "disagree": 0}, "mean_difference": 0.22, "mean_absolute_difference_as_percent_of_the_mean_size": 7.2, "mean_absolute_difference_in_changes_between_members_as_percent_of_their_mean_size": 7.5}, "RPBE against r²SCAN": {"on_each_member's_sign": {"agree": 4, "disagree": 0}, "on_each_pair's_order": {"agree": 6, "disagree": 0}, "mean_difference": -0.67, "mean_absolute_difference_as_percent_of_the_mean_size": 21.8, "mean_absolute_difference_in_changes_between_members_as_percent_of_their_mean_size": 19.0}}}, {"quantity": "the excess volume, in Å³/Å²", "methods_and_checks": ["DFT at 0 K in the DFT code, on the lowest form that a search with potentials found, but for any that was set aside. r²SCAN relaxed it, and PBEsol and RPBE are single points, scaled to their own bulk volumes. The parted faces keep the boundary's repeat, with no larger reconstruction, and may keep part of the boundary. This sort missed its lab check, of clean boundaries in metals. The median of three of our higher-energy boundaries stood for a polycrystal. The energies were measured hot, and ours are at 0 K. Works of separation are unchecked."], "members": [{"member": "Al", "r²SCAN": 0.2}, {"member": "Cu", "r²SCAN": 0.12}, {"member": "Ir", "r²SCAN": 0.13}, {"member": "Rh", "r²SCAN": 0.11}]}]}